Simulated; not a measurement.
{"formula": "C3H4KN7O", "space_group": "P2_1", "property": "surface energy and band edges", "of": {"face": "(1 2 -1)", "terminations": ["2 N, with H at 0.22 Å beneath it as cut", "2 H, with CN at 0.30 Å beneath it as cut"]}, "method": {"name": "r²SCAN+rVV10 on a slab", "program": "dft"}, "notes": ["The cut breaks 5.2 K–N (2.86 to 3.21 Å) and 1.7 K–O (2.81 Å) bonds per nm², besides 1.7 H···N (1.89 to 1.90 Å) hydrogen bonds, for the two new faces together.", "The slab's two sides differ, so its energy and stress are their means, and any pair of numbers is in the order of the terminations.", "The slab is bare and stoichiometric. A learned potential (PET-OMat) chose its cut.", "The remaining notes are on the crystal's structure and ground state.", "The gap in r²SCAN+rVV10 is typically 20 to 30% too narrow, by our tests."], "caution": "Some of these results are doubtful; see the notes after them.", "structure": {"cell": {"a": 3.61, "b": 12.369, "c": 7.589, "beta": 94.21}, "sites": [["K", "2a", 0.0134, 0, 0.165], ["C", "2a", 0.2068, 0.7942, 0.8429], ["C", "2a", 0.3597, 0.142, 0.8106], ["C", "2a", 0.3934, 0.7506, 0.0027], ["O", "2a", 0.4762, 0.5459, 0.5735], ["N", "2a", 0.038, 0.3092, 0.4167], ["N", "2a", 0.0788, 0.4017, 0.3354], ["N", "2a", 0.0725, 0.895, 0.8292], ["N", "2a", 0.1398, 0.739, 0.6923], ["N", "2a", 0.3669, 0.2399, 0.738], ["N", "2a", 0.4906, 0.6449, 0.024], ["N", "2a", 0.4778, 0.8116, 0.1445], ["H", "2a", 0.2544, 0.2661, 0.6133], ["H", "2a", 0.2491, 0.0714, 0.7418], ["H", "2a", 0.3308, 0.5062, 0.4805], ["H", "2a", 0.3495, 0.6145, 0.5917]], "relaxed_in": "r²SCAN+rVV10", "starting_structure": "a measured one from the Crystallography Open Database", "slab": {"atoms": 192, "thickness_A": 17.7, "surface_cell": {"a": 8.16, "b": 14.32, "gamma": 100.9}}}, "values": {"mean_surface_energy_J_per_m2": null, "ionisation_energy_eV": null, "electron_affinity_eV": null}, "ground_state": {"method": "r²SCAN+rVV10", "program": "dft", "energy_above_hull_meV_per_atom": 187, "magnetic_order": "none"}, "notes_on_the_results": {"notes": ["As cut, the slab has an electric field inside, from a polar cut or from charge that passes between its sides, and it wasn't relaxed. Another termination of this face needn't have one. Such a field tilts a slab's levels, and makes its energy depend on its thickness. So its figures are unreliable, and none is given as a value."], "on_the_method": {"known_error": "None applies, since it gives no value."}}, "run_times": {"this_property": ["The learned potential PET-OMat, first guess at the structure, which DFT may not use (32 atoms): 16 s on 4 vCPUs (AMD EPYC).", "The learned potential PET-OMat, screening and relaxations of candidate slabs, 5 runs (at most 128 atoms): from 5.5 min (1 face) to 21 min (13 faces) on 16 vCPUs, summing to 46 min.", "r²SCAN+rVV10 single point, 28 runs: from 10 s (32 atoms, 54 k-points) to 13 min (192 atoms, 35 k-points, cell with vacuum) on 16 vCPUs, summing to 55 min.", "r²SCAN+rVV10 relaxation in a fixed cell, 10 runs (cell with vacuum): from 93 s (64 atoms, 10 k-points, 13 steps) to 7.4 min (192 atoms, 6 k-points, 8 steps) on 16 vCPUs, summing to 32 min.", "r²SCAN+rVV10 single point with band energies, 5 runs (cell with vacuum): from 46 s (96 atoms, 12 k-points, bands at 21 k-points) to 5.8 min (192 atoms, 6 k-points, bands at 14 k-points) on 16 vCPUs (Intel Xeon), summing to 17 min.", "r²SCAN+rVV10 single point with band energies, 2 runs (32 atoms, bands at 1 k-point): 26 s (20 k-points) and 29 s (24 k-points) on 4 vCPUs (Intel Xeon).", "HSE06 single point with band energies (32 atoms, 20 k-points, bands at 2 k-points): 34 s on 16 vCPUs (AMD EPYC).", "HSE06 single point, 5 runs (cell with vacuum): from 59 s (64 atoms, 4 k-points) to 2.3 min (128 atoms, 2 k-points) on 16 vCPUs, summing to 8.2 min.", "Together these used 42 vCPU-hours.", "These runs were for 9 cuts of its faces together."]}}